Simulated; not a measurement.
{"formula": "ScW3B4", "space_group": "Pmm2", "property": "optical response and colour of a metal", "method": {"name": "r²SCAN", "program": "dft", "known_error": "In our tests on 21 metals, its reflectance near 633 nm missed the measured one by 4 percentage points in the median, but by 19 to 28 in copper, TiN and AuAl₂, and in an earlier test by 38 in VN."}, "notes": ["The spectrum is that of independent particles, without local fields or spin–orbit coupling. The free electrons' damping isn't calculated, but taken as 0.1 eV. The transitions between bands are smeared by 0.1 eV, and their lifetimes, which would smooth peaks and dips, are left out.", "A reflectance is a flat surface's at normal incidence, and the colour is that of its mirror reflection in daylight. They and ε are means over polarisations. The film is free-standing and has that mean ε, and the sunlight is AM1.5G. The sphere is far smaller than the wavelength, and a value for a range is a mean over photon energy.", "The lowest plasmon is taken as the first energy at which ε₁ rises through zero with an ε₂ under 2, or under 5 if that zero is sharp. The strongest peak of energy loss can lie far higher. Over 8 eV ε₁ often grazes zero, so the plasmon can be many eV wide, and another zero could have counted. Its energy hasn't been tested against measurement."], "structure": {"cell": {"a": 3.109, "b": 3.224, "c": 8.597}, "sites": [["Sc", "1a", 0, 0, 0], ["W", "1b", 0, 0.5, 0.5005], ["W", "1c", 0.5, 0, 0.7013], ["W", "1d", 0.5, 0.5, 0.2194], ["B", "1a", 0, 0, 0.295], ["B", "1b", 0, 0.5, 0.7855], ["B", "1c", 0.5, 0, 0.4159], ["B", "1d", 0.5, 0.5, 0.8963]], "relaxed_in": "r²SCAN", "starting_structure": "a calculated one, made by putting other elements into a structure from the Materials Project or the Crystallography Open Database and relaxing it with the learned potential PET-OMat"}, "values": {"unscreened_plasma_energy_of_free_electrons_eV": 3.59, "least_unscreened_plasma_energy_over_polarisations_eV": 2.91, "polarisation_of_plasmon_and_onset": "along c", "lowest_plasmon_eV": 23.83, "interband_onset_eV": null, "reflectance_percent": {"450 nm": 50, "550 nm": 55, "633 nm": 59, "650 nm": 58}, "permittivity_at_633_nm": {"ε1": 4.1, "ε2": 31}, "interband_ε2": {"0.5 eV": 43, "0.75 eV": 40, "1 eV": 29, "1.25 eV": 30, "1.5 eV": 29, "2 eV": 29, "3 eV": 18, "5 eV": 13}, "colour_CIELAB": {"L*": 79, "a*": 2, "b*": 5, "C*": 5}, "sunlight_absorbed_by_an_opaque_piece_percent": 44, "daylight_through_a_10_nm_film_percent": 19, "width_of_hyperbolic_range_eV": 0.0, "absorption_of_a_small_sphere_in_water_um2_per_um3": {"400 to 700 nm": 11, "700 to 1350 nm": 3.8}, "mean_interband_ε2_from_800_to_2500_nm": 33}, "ground_state": {"method": "r²SCAN", "program": "dft", "energy_above_hull_meV_per_atom": 66, "magnetic_order": "none"}, "notes_on_the_results": {"notes": ["The free electrons' plasma energy is 3.59 eV (2.9 along a, 3.7 along b and 4.1 along c). The plasmon is given for light polarised along c, where the crystal conducts best. That polarisation's ε₁ first rises through zero at 0.64 eV, but with an ε₂ of 31 that is too damped to count as a plasmon. The lowest zero that is sharp, or has little loss, is the plasmon at 23.83 eV.", "For light polarised along c, the ε₂ of the transitions between bands is already over 1 at 0.3 eV, the lowest energy that is looked at, so no onset is given. A clear window, in which it stays under 1 just above the plasmon, is looked for only where the plasmon lies under 5 eV.", "At 633 nm, depending on the polarisation, it reflects 57% along a, 60% along b and 59% along c, a contrast of 2 points by the unrounded values.", "The absorption of a small sphere of it in water has no strong, clear peak between 0.5 and 5 eV, but rises to 38 μm² per μm³ by 5 eV. The sphere's plasmon needs ε₁ near −3.5 and a small ε₂.", "From 4.57 eV to 6.26 eV, ε₁ is negative for one polarisation and positive for another, and that is the widest of several such stretches. But to count as hyperbolic it has to be larger in size than ε₂ in both, and no such range is 0.05 eV wide. Within that stretch it comes nearest at 6.02 eV, where ε is 0.99 + 12i along a, −0.97 + 11i along b and −0.27 + 10i along c."]}, "run_times": {"this_property": ["r²SCAN single point with independent-particle optics (8 atoms, 704 k-points, 352-point k-mesh for the optics, 84 bands, k·p interpolation between the k-points): 1.9 min on 4 vCPUs (AMD EPYC)."]}}